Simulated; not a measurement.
{"series": "Cu(CH3C(O)CHC(CH2)O)* → Cu* + CH3C(O)CHC(CH2)O*, on the clean faces of conductors", "what_changes": "the face", "about": "These values are gathered from the members' own records, and the series may have further members that aren't given here. A pair of members is compared in the methods that have both. The methods disagree on it if two put it in opposite orders, each by more than any stated margin, and it's otherwise too close to tell if one is within that margin. Signs are counted likewise. A percentage is null where the mean size is within the margin. Agreement between methods doesn't show that they're right.", "quantities": [{"quantity": "the reaction's energy, in eV", "methods_and_checks": ["Plane-wave PAW DFT. rev-vdW-DF2 made the structures and vibrations, from starts that learned potentials proposed, and r²SCAN+rVV10, optB88-vdW and RPBE are single points on those structures. optB88-vdW is close kin to rev-vdW-DF2, so their agreement shows little, and RPBE has no dispersion, so it binds large fragments too weakly. A star marks what is adsorbed. Each fragment is alone in its cell on a clean face, where a film that grows is crowded and rough. Energies are electronic, with no zero-point energy unless they say so. Against 9 binding energies of H, O and small molecules on Ru, Rh and Ir, derived from measurements, the mean absolute error was 0.33 eV (29% of the mean size) in rev-vdW-DF2, 0.49 (43%) in r²SCAN+rVV10, 0.33 (29%) in optB88-vdW and 0.29 (25%) in RPBE. In rev-vdW-DF2, all of them were too strong. RPBE's error is mostly that of NH₃ and two alkanes, which it binds too weakly or not at all. In rev-vdW-DF2, 7 differences between them of over 0.2 eV (0.61 on average) were 25% off, and 100% had the right sign. So rev-vdW-DF2 missed our pass mark (0.2 eV and 25%, with differences under 50% off and 85% right in sign). Trends between faces are barely tested. No measured case had a halogen, a precursor or a large ligand, or was on Mo or a compound. In all 26 whole reactions that were checked against tabulated enthalpies (of metal halides, carbonyls and RuO₄), all four methods put the way from the gaseous precursor to the film too far uphill, by a mean 1.6 to 1.9 eV a molecule (47% to 57% of the mean size). Their spread doesn't show this error, and how it's shared among the steps is unknown."], "members": [{"member": "Cu(111)", "rev-vdW-DF2": 0.41, "r²SCAN+rVV10": 0.4, "optB88-vdW": 0.44, "RPBE": 0.56}, {"member": "η₂-CuAl(001)", "rev-vdW-DF2": -0.1, "r²SCAN+rVV10": 0.18, "optB88-vdW": -0.17, "RPBE": -0.31}, {"member": "θ-CuAl₂(001)", "note": "Cu* moves distant atoms of the slab by up to 0.63 Å, so its energy may include a change of the face itself.", "rev-vdW-DF2": -0.78, "r²SCAN+rVV10": -0.97, "optB88-vdW": -0.84, "RPBE": -0.48}, {"member": "θ-CuAl₂(101)", "rev-vdW-DF2": -0.39, "r²SCAN+rVV10": -0.47, "optB88-vdW": -0.31, "RPBE": -0.31}], "agreement": {"margin": 0.05, "all methods but RPBE": {"on_each_member's_sign": {"agree": 3, "disagree": 1}, "on_each_pair's_order": {"agree": 6, "disagree": 0}}, "all methods": {"on_each_member's_sign": {"agree": 3, "disagree": 1}, "on_each_pair's_order": {"agree": 5, "disagree": 0, "too_close_to_tell": 1}}, "r²SCAN+rVV10 against rev-vdW-DF2": {"on_each_member's_sign": {"agree": 3, "disagree": 1}, "on_each_pair's_order": {"agree": 6, "disagree": 0}, "mean_difference": 0.0, "mean_absolute_difference_as_percent_of_the_mean_size": 33.3, "mean_absolute_difference_in_changes_between_members_as_percent_of_their_mean_size": 38.3}, "optB88-vdW against rev-vdW-DF2": {"on_each_member's_sign": {"agree": 4, "disagree": 0}, "on_each_pair's_order": {"agree": 6, "disagree": 0}, "mean_difference": -0.005, "mean_absolute_difference_as_percent_of_the_mean_size": 14.3, "mean_absolute_difference_in_changes_between_members_as_percent_of_their_mean_size": 14.0}, "RPBE against rev-vdW-DF2": {"on_each_member's_sign": {"agree": 4, "disagree": 0}, "on_each_pair's_order": {"agree": 5, "disagree": 0, "too_close_to_tell": 1}, "mean_difference": 0.08, "mean_absolute_difference_as_percent_of_the_mean_size": 44.0, "mean_absolute_difference_in_changes_between_members_as_percent_of_their_mean_size": 41.5}}}, {"quantity": "the barrier, as the rise from the reactants to the highest of them, the top and the products, in eV", "methods_and_checks": ["Plane-wave PAW DFT. rev-vdW-DF2 made the structures and vibrations, from starts that learned potentials proposed, and r²SCAN+rVV10, optB88-vdW and RPBE are single points on those structures. optB88-vdW is close kin to rev-vdW-DF2, so their agreement shows little, and RPBE has no dispersion, so it binds large fragments too weakly. A star marks what is adsorbed. Each fragment is alone in its cell on a clean face, where a film that grows is crowded and rough. Energies are electronic, with no zero-point energy unless they say so. Against 15 barriers of small molecules on Ru, Rh, Ir and NiAl, derived from measurements (three are those of functionals that match molecular beams, one of them RPBE), the mean absolute error was 0.41 eV (46% of the mean size) in rev-vdW-DF2, 0.50 (55%) in r²SCAN+rVV10, 0.35 (39%) in optB88-vdW and 0.16 (18%) in RPBE. On average rev-vdW-DF2 put the 7 from the gas 0.56 eV (77%) too low, the 5 splittings on the surface 0.29 eV (31%) too low and the 3 recombinations 0.28 eV (22%) too high. In rev-vdW-DF2, 29 differences between them of over 0.2 eV (0.87 on average) were 58% off, and 86% had the right sign. So rev-vdW-DF2 missed our pass mark (0.2 eV and 25%, with differences under 50% off and 85% right in sign). RPBE met it. Trends between faces are barely tested. No measured case had a halogen, a precursor or a large ligand, or was on Mo or a silicide. In all 26 whole reactions that were checked against tabulated enthalpies (of metal halides, carbonyls and RuO₄), all four methods put the way from the gaseous precursor to the film too far uphill, by a mean 1.6 to 1.9 eV a molecule (47% to 57% of the mean size). Their spread doesn't show this error, and how it's shared among the steps is unknown."], "members": [{"member": "Cu(111)", "rev-vdW-DF2": 0.62, "r²SCAN+rVV10": 0.64, "optB88-vdW": 0.61, "RPBE": 0.69}, {"member": "η₂-CuAl(001)", "rev-vdW-DF2": 0.64, "r²SCAN+rVV10": 0.95, "optB88-vdW": 0.56, "RPBE": 0.46}, {"member": "θ-CuAl₂(001)", "note": "Cu* moves distant atoms of the slab by up to 0.63 Å, so its energy may include a change of the face itself.", "rev-vdW-DF2": 0.24, "r²SCAN+rVV10": 0.28, "optB88-vdW": 0.2, "RPBE": 0.16}, {"member": "θ-CuAl₂(101)", "note": "On the lowest proposed path DFT found no saddle, and its start relaxed straight to the products.", "rev-vdW-DF2": 0.18, "r²SCAN+rVV10": 0.0, "optB88-vdW": 0.2, "RPBE": 0.13}], "agreement": {"margin": 0.05, "all methods but RPBE": {"on_each_member's_sign": {"agree": 3, "disagree": 0, "too_close_to_tell": 1}, "on_each_pair's_order": {"agree": 4, "disagree": 0, "too_close_to_tell": 2}}, "all methods": {"on_each_member's_sign": {"agree": 3, "disagree": 0, "too_close_to_tell": 1}, "on_each_pair's_order": {"agree": 4, "disagree": 1, "too_close_to_tell": 1}}, "r²SCAN+rVV10 against rev-vdW-DF2": {"on_each_member's_sign": {"agree": 3, "disagree": 0, "too_close_to_tell": 1}, "on_each_pair's_order": {"agree": 5, "disagree": 0, "too_close_to_tell": 1}, "mean_difference": 0.0475, "mean_absolute_difference_as_percent_of_the_mean_size": 32.7, "mean_absolute_difference_in_changes_between_members_as_percent_of_their_mean_size": 84.7}, "optB88-vdW against rev-vdW-DF2": {"on_each_member's_sign": {"agree": 4, "disagree": 0}, "on_each_pair's_order": {"agree": 4, "disagree": 0, "too_close_to_tell": 2}, "mean_difference": -0.0275, "mean_absolute_difference_as_percent_of_the_mean_size": 8.9, "mean_absolute_difference_in_changes_between_members_as_percent_of_their_mean_size": 18.7}, "RPBE against rev-vdW-DF2": {"on_each_member's_sign": {"agree": 4, "disagree": 0}, "on_each_pair's_order": {"agree": 4, "disagree": 0, "too_close_to_tell": 2}, "mean_difference": -0.06, "mean_absolute_difference_as_percent_of_the_mean_size": 22.6, "mean_absolute_difference_in_changes_between_members_as_percent_of_their_mean_size": 44.3}}}]}